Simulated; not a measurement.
{"formula": "Cs4AtBr3", "space_group": "Cmmm", "property": "band gap", "method": {"name": "HSE06, without phonons or spin–orbit coupling, but for the values that name the coupling", "program": "dft", "known_error": "We have no test against measurement on compounds of At, and in our tests on ten ionic halides to which it gave 4 to 6 eV, HSE06 was 1.1 to 2.6 eV narrower than the measured band gap."}, "notes": ["The change that spin–orbit coupling makes to the gap is from HSE06 made self-consistent with it.", "The remaining notes are on the crystal's structure and ground state.", "Nearly all the compounds of At from which the hull is built are copies of like elements' compounds, so a missing competing phase is likelier than usual.", "Spin–orbit coupling, left out unless a result names it, is strong in At. In our r²SCAN tests it raised four astatides' formation energies by 0.2 eV per At atom, lowered KAtF₄'s by as much, and narrowed the astatides' gaps by up to 0.9 eV."], "structure": {"cell": {"a": 10.431, "b": 14.766, "c": 5.223}, "sites": [["Cs", "4g", 0.2336, 0, 0], ["Cs", "4j", 0, 0.2422, 0.5], ["At", "2c", 0.5, 0, 0.5], ["Br", "2d", 0, 0, 0.5], ["Br", "4e", 0.25, 0.25, 0]], "relaxed_in": "r²SCAN+rVV10", "starting_structure": "a guess, made by putting other elements into another crystal's structure, with its cell estimated from like compounds, by learned potentials and a fit to DFT's volumes"}, "values": {"band_gap_eV": 4.59, "gap_type": "direct", "valence_top_at": "Γ", "conduction_bottom_at": "Γ", "least_direct_gap_eV": 4.59, "band_gap_with_spin_orbit_eV": 3.86, "least_direct_gap_with_spin_orbit_eV": 3.86}, "ground_state": {"method": "r²SCAN+rVV10", "program": "dft", "energy_above_hull_meV_per_atom": 54, "band_gap_eV": 4.05, "band_gap_with_spin_orbit_eV": 3.38, "magnetic_order": "none"}, "run_times": {"this_property": ["HSE06 single point with band energies (8 atoms, 12 k-points, bands at 5 k-points): 15 s on 16 vCPUs (AMD EPYC).", "HSE06 single point (8 atoms, 12 k-points): 8 s on 16 vCPUs (Intel Xeon).", "HSE06+SOC single point (8 atoms, 12 k-points): 3.6 min on 16 vCPUs (Intel Xeon).", "Together these used 63 vCPU-minutes."]}}